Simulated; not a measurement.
{"formula": "Al2Se2S", "space_group": "Imm2", "property": "large polarons", "method": {"name": "r²SCAN+rVV10, by Fröhlich's model and Feynman's solution of it, from the band masses, the Born charges and the vibrations at Γ, with the response to a field in r²SCAN", "program": "dft", "known_error": "In our tests on six simple semiconductors and halides, the electrons' coupling lay within 20% of the value that follows from measurements in five (listed by Devreese, arXiv:cond-mat/0004497) and was half of it in CuCl (whose measured phonon we took from memory), and holes, edges of d or f bands and compounds of Pb, Bi or Po weren't tested."}, "notes": ["Spin–orbit coupling is left out. Where an edge is made of the levels of Se, other than s levels, it can change that carrier's mass severalfold, and the other values change with the mass.", "Masses are in electron masses, at the polar phonons' energy from each band edge, and α is the Fröhlich coupling. The model leaves out short-range forces, which can trap a carrier whatever its α.", "Here k is in the reciprocal vectors of the cell that is given.", "The remaining notes are on the crystal's structure and ground state.", "The gap in r²SCAN+rVV10 is typically 20 to 30% too narrow, by our tests."], "structure": {"cell": {"a": 3.814, "b": 11.353, "c": 5.498}, "sites": [["Al", "4d", 0, 0.1558, 0], ["Se", "4d", 0, 0.3386, 0.2267], ["S", "2a", 0, 0, 0.2333]], "relaxed_in": "r²SCAN+rVV10", "starting_structure": "a calculated one, made by putting other elements into a structure from the Materials Project or the Crystallography Open Database and relaxing it with the learned potential PET-OMat"}, "values": {"electron_frohlich_coupling": 0.756, "electron_polaron_binding_meV": 33, "electron_polaron_mass_m_e": 0.44, "hole_frohlich_coupling": 1.45, "hole_polaron_binding_meV": 66, "hole_polaron_mass_m_e": 1.8, "mean_longitudinal_polar_phonon_meV": 43}, "ground_state": {"method": "r²SCAN+rVV10", "program": "dft", "energy_above_hull_meV_per_atom": 19, "magnetic_order": "none"}, "notes_on_the_results": {"notes": ["ε∞ is 5.08 and ε₀ is 7.77, and 1/ε∞ − 1/ε₀, as a mean over directions, is 0.0670. The longitudinal polar modes that screen most lie between 13 and 66 meV. One mean stands for them only roughly.", "Electrons, at the zone-boundary point k = (0, 1, 0): the conductivity mass is 0.37, and α uses ⟨√m⟩² = 0.40. Summed over the polar modes, α is 0.76, and with a mean phonon of 43 meV the length √(ħ/2mω) is 14.9 Å. The polaron is bound by 33.1 meV, and its mass is 0.44. With the band's anisotropy, the coupling is taken to add to the polaron's mass as α = 0.87 would in a round band. By direction and band, the masses run from about 0.23 to 0.70 or more, so one mass stands for them only roughly. Another valley at a point near k = (0.5, 0.5, 0), 0.10 eV further from the gap, is left out.", "Holes, at the zone-boundary point k = (0, 1, 0): the conductivity mass is 1.2, and α uses ⟨√m⟩² = 1.6. Summed over the polar modes, α is 1.45, and with a mean phonon of 45 meV the length √(ħ/2mω) is 7.3 Å. The polaron is bound by 65.8 meV, and its mass is 1.8. With the band's anisotropy, the coupling is taken to add to the polaron's mass as α = 2.12 would in a round band. By direction and band, the masses run from about 0.53 to 4.2 or more, so one mass stands for them only roughly."]}, "run_times": {"this_property": ["r²SCAN+rVV10 finite-difference Γ-point phonons with their ground state (5 atoms, 128 k-points): 43 s on 16 vCPUs (Intel Xeon).", "r²SCAN DFPT permittivity and Born charges with their ground state (5 atoms, 128 k-points, further k-points of its own for the field's response): 52 s on 4 vCPUs (Intel Xeon).", "r²SCAN+rVV10 single point with band energies, 4 runs (5 atoms, 72 k-points): from 4 s to 17 s (both of those: bands at 15 k-points) on 4 vCPUs (Intel Xeon), summing to 33 s.", "Together these used 17 vCPU-minutes."]}}